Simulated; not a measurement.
{"formula": "CuSO4", "space_group": "Pban", "property": "a calculation that gave no result", "of": {"calculation": "magnetocrystalline anisotropy", "settings": {"functional": "r2SCAN", "self-consistent": false}}, "method": {"name": "magnetocrystalline anisotropy, for the crystal as relaxed in r²SCAN+U+rVV10 (U = 3 eV on Cu)", "program": "dft"}, "notes": ["The remaining notes are on the crystal's structure and ground state.", "In our tests on ten oxides and oxychlorides of divalent Cu, the gap in r²SCAN with a U missed measured ones by 0.4 eV on average, and was from 1.0 too narrow to 0.4 too wide.", "r²SCAN+U+rVV10 can choose the wrong magnetic order, or give one to a crystal that really has none."], "structure": {"origin_choice": 2, "cell": {"a": 4.248, "b": 7.73, "c": 4.182}, "sites": [["Cu", "2a", 0.25, 0.25, 0], ["S", "2c", 0.75, 0.25, 0.5], ["O", "8m", 0.0481, 0.6405, 0.2941]], "relaxed_in": "r²SCAN+U+rVV10 (U = 3 eV on Cu)", "starting_structure": "a calculated one from the Alexandria database"}, "ground_state": {"method": "r²SCAN+U+rVV10", "program": "dft", "energy_above_hull_meV_per_atom": 89, "magnetic_order": "antiferromagnetic"}, "notes_on_the_results": {"notes": ["The anisotropy is not settled, since the spins' response to spin–orbit coupling could not be solved in second variation. Self-consistent runs, which don't need that response, weren't made.", "The remaining notes are on the crystal's structure and ground state.", "The crystal lies 89 meV per atom above another structure of this formula, a measured one (COD 9009830) in space group Pnma."]}, "run_times": {"this_calculation": ["r²SCAN single point with force-theorem magnetic anisotropy, stopped by an error (24 atoms, 32 k-points, spin-polarised): 26 s on 16 vCPUs (Intel Xeon).", "r²SCAN single point (24 atoms, 32 k-points, spin-polarised): 41 s on 4 vCPUs (Intel Xeon).", "pymatgen, Ewald sums of magnetic dipoles: 1 s on 4 vCPUs (AMD EPYC).", "Together these used 9.7 vCPU-minutes."]}}